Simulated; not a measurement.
{"material": "amorphous Al₉₅La₅ oxide", "family": "amorphous high-κ oxides", "design": {"base": "Al", "second": "La", "second_percent": 5, "third": null, "third_percent": 0, "fourth": null, "fourth_percent": 0, "nitrogen": 0}, "nominal_atomic_percent": {"Al": 38.0, "La": 2.0, "O": 60.0}, "method": "One cell of this glass, which learned potentials quenched from the melt and DFT then relaxed. One cell's values scatter about the glass's. Springs kept the hot anions from pairing. So fast a quench leaves more disorder than a real glass has, and the composition may really crystallise or unmix. VASP then calculated the cells in r²SCAN+rVV10 at one k-point, without spin. A cell counts as relaxed if no force is over 0.15 eV/Å. A learned potential proposes how the ions follow a strain or a field, and directions in which it slides are pinned. That can leave one cell's modulus a fifth too high. The moduli are Voigt's averages, an upper bound. Neighbours are counted within 1.32 times the cation's usual distance to its three nearest anions, and their means are over the cations. The mean bond length averages each kind of bond's median. The formation energy is from the elements' crystals and molecules, whose runs had their own cutoff and k-meshes, with no correction. The electrons' responses are plain r²SCAN's. The spectrum is of independent electrons on a finer mesh, with the empty bands raised by HSE06's shift. Tauc's line is fitted where α is 30,000 to 200,000 per cm, and no gap is given where it ends well below the cells' lowest transitions. The index is at 633 nm, from ε∞ in a finite field, with that spectrum's dispersion.", "check_against_measurements": {"summary": "Against measurements on dense films and bulk glasses of oxides and oxynitrides, this method's mean error, and its root-mean-square error in a change, were: density 1% low and 5% (45 cases); Young's modulus 18% low and 21% (29 cases); index 1% high and 3% (34 cases); dielectric constant κ 3% low and 37% (76 cases); Tauc gap 13% low and 23% (31 cases, and 1 with no value). Over amorphous materials of all sorts, they were 1% high and 2% for 50 bond lengths, and 1% high and 13% for 53 coordination numbers. No formation energy or thermal conductivity was compared.", "properties": {"density": {"bar": "met", "least_change_taken_as_resolved": "12%"}, "Young's modulus": {"bar": "missed, with an error in a change of 21% (23% among films), against a bar of 11% and 64% for predicting no change", "least_change_taken_as_resolved": "26%"}, "refractive index": {"bar": "missed, with an error in a change of 4.1% among films, against a bar of 3.5% and 19% for predicting no change", "least_change_taken_as_resolved": "7%"}, "dielectric constant κ": {"bar": "missed, with an error in a change of 37% (45% among films), against a bar of 15% and 90% for predicting no change", "least_change_taken_as_resolved": "57%"}, "Tauc gap": {"bar": "missed, with an error in a change of 23%, against a bar of 9% and 39% for predicting no change", "least_change_taken_as_resolved": "26%"}, "mean bond length": {"bar": "missed, with an error in a change of 2.7% among films, against a bar of 2% and 22% for predicting no change", "least_change_taken_as_resolved": "4%"}, "mean coordination number": {"bar": "missed, with an error in a change of 13% (15% among films), against a bar of 10% and 69% for predicting no change", "least_change_taken_as_resolved": "17%"}}}, "atoms_in_the_cell": {"Al": 38, "La": 2, "O": 60}, "density_g_per_cm3": 3.434, "youngs_modulus_gpa": 139.057, "mean_coordination": 4.75, "mean_bond_length_angstrom": 1.867, "formation_energy_ev_per_atom": -3.26, "bulk_modulus_gpa": 127.561, "shear_modulus_gpa": 52.741, "failures": [], "structure_from_the_learned_potential": {"cubic_cell_side_angstrom": 10.315, "positions_angstrom": {"Al": [[7.661, 0.183, 9.678], [1.496, 6.184, 2.501], [3.31, 6.306, 8.105], [5.863, 2.408, 9.257], [0.972, 3.245, 9.889], [3.518, 8.482, 3.521], [6.474, 4.234, 1.555], [3.748, 1.412, 7.912], [2.629, 9.369, 8.467], [7.875, 2.663, 3.354], [4.614, 3.637, 6.492], [2.813, 6.272, 4.967], [3.823, 4.514, 0.693], [9.334, 1.542, 5.956], [9.935, 9.076, 4.283], [10.149, 4.551, 4.249], [8.821, 2.376, 0.291], [9.008, 7.049, 5.932], [7.819, 9.291, 7.389], [3.788, 1.511, 3.99], [0.814, 7.656, 10.075], [6.775, 8.257, 4.251], [5.4, 9.179, 9.803], [0.362, 0.327, 8.636], [1.05, 7.645, 7.007], [9.776, 5.27, 8.506], [2.88, 3.884, 3.46], [4.688, 8.725, 6.418], [9.218, 5.5, 1.096], [5.749, 5.077, 4.302], [0.621, 1.754, 3.59], [1.174, 2.978, 6.954], [6.019, 7.004, 1.889], [7.937, 4.188, 6.163], [10.303, 10.105, 1.367], [7.243, 10.221, 2.052], [3.597, 7.434, 0.578], [6.59, 0.936, 5.243]], "La": [[6.261, 6.01, 8.56], [3.144, 1.027, 0.936]], "O": [[6.2, 6.671, 3.821], [2.552, 4.836, 2.003], [1.982, 7.502, 8.726], [2.931, 2.706, 6.886], [4.328, 4.962, 7.633], [3.629, 9.04, 10.001], [0.667, 9.406, 10.215], [0.982, 1.064, 2.039], [7.491, 5.712, 1.198], [2.307, 6.423, 6.611], [5.043, 1.86, 5.149], [3.996, 4.775, 4.675], [9.68, 3.025, 3.301], [3.812, 10.03, 7.214], [5.946, 9.452, 5.337], [1.567, 5.009, 4.272], [5.36, 2.452, 7.588], [10.306, 3.341, 5.696], [9.844, 6.434, 9.993], [5.771, 7.541, 0.099], [0.144, 1.545, 7.313], [10.107, 5.662, 2.588], [10.016, 6.583, 7.39], [2.169, 2.35, 4.212], [1.853, 7.218, 1.073], [8.973, 9.861, 8.649], [10.125, 0.56, 4.634], [6.499, 9.627, 8.516], [8.65, 0.42, 0.998], [6.901, 8.601, 2.531], [6.283, 10.256, 0.602], [7.686, 2.856, 1.539], [0.043, 1.722, 9.909], [7.216, 0.946, 3.482], [3.687, 5.946, 9.895], [3.993, 2.642, 2.601], [2.235, 0.79, 8.878], [4.35, 7.876, 2.114], [3.503, 10.22, 3.387], [0.843, 4.116, 8.335], [10.074, 8.936, 2.586], [2.191, 7.325, 3.632], [5.524, 3.779, 0.008], [4.642, 1.177, 9.506], [7.637, 7.572, 7.045], [0.298, 7.91, 5.421], [7.567, 1.935, 9.385], [6.666, 3.95, 3.361], [5.077, 5.347, 1.852], [6.22, 4.598, 5.966], [8.255, 4.588, 7.878], [8.401, 8.326, 4.76], [4.612, 7.598, 7.792], [9.723, 3.999, 0.223], [2.638, 3.229, 0.059], [4.005, 7.783, 5.096], [7.963, 0.378, 6.314], [8.821, 5.412, 5.16], [1.099, 9.343, 7.508], [7.902, 2.57, 5.318]]}}, "structure_relaxed_by_dft": {"cubic_cell_side_angstrom": 10.305, "positions_angstrom": {"Al": [[7.659, 0.171, 9.673], [1.495, 6.183, 2.494], [3.3, 6.291, 8.097], [5.858, 2.389, 9.255], [0.972, 3.237, 9.878], [3.512, 8.474, 3.525], [6.459, 4.23, 1.553], [3.737, 1.412, 7.905], [2.623, 9.359, 8.467], [7.864, 2.668, 3.348], [4.61, 3.623, 6.478], [2.809, 6.266, 4.964], [3.812, 4.504, 0.69], [9.324, 1.545, 5.949], [9.94, 9.063, 4.271], [10.138, 4.554, 4.24], [8.812, 2.378, 0.284], [9.003, 7.045, 5.92], [7.813, 9.282, 7.375], [3.784, 1.512, 3.991], [0.819, 7.652, 10.069], [6.772, 8.252, 4.249], [5.381, 9.194, 9.789], [0.358, 0.33, 8.626], [1.05, 7.634, 7.004], [9.765, 5.267, 8.501], [2.874, 3.884, 3.456], [4.682, 8.722, 6.412], [9.206, 5.499, 1.096], [5.745, 5.076, 4.309], [0.62, 1.753, 3.588], [1.169, 2.978, 6.941], [6.019, 7.001, 1.89], [7.937, 4.187, 6.161], [10.298, 10.093, 1.364], [7.246, 10.208, 2.055], [3.624, 7.417, 0.577], [6.585, 0.951, 5.243]], "La": [[6.241, 6.006, 8.539], [3.144, 1.02, 0.935]], "O": [[6.197, 6.666, 3.824], [2.545, 4.83, 1.997], [1.979, 7.49, 8.717], [2.924, 2.702, 6.88], [4.33, 4.955, 7.617], [3.616, 9.027, 9.997], [0.674, 9.402, 10.202], [0.984, 1.063, 2.036], [7.476, 5.714, 1.188], [2.299, 6.405, 6.605], [5.037, 1.88, 5.151], [3.994, 4.769, 4.673], [9.668, 3.021, 3.299], [3.806, 10.023, 7.21], [5.941, 9.452, 5.332], [1.565, 5.004, 4.266], [5.347, 2.448, 7.592], [10.283, 3.342, 5.692], [9.835, 6.433, 9.985], [5.739, 7.543, 0.099], [0.148, 1.541, 7.3], [10.097, 5.654, 2.586], [10.002, 6.573, 7.381], [2.166, 2.35, 4.209], [1.868, 7.21, 1.067], [8.966, 9.847, 8.639], [10.114, 0.556, 4.626], [6.498, 9.612, 8.507], [8.649, 0.416, 1.001], [6.908, 8.586, 2.525], [6.284, 10.244, 0.609], [7.68, 2.861, 1.533], [0.035, 1.72, 9.893], [7.206, 0.953, 3.478], [3.682, 5.93, 9.876], [3.99, 2.64, 2.598], [2.231, 0.795, 8.874], [4.349, 7.87, 2.124], [3.502, 10.211, 3.387], [0.84, 4.112, 8.326], [10.081, 8.911, 2.574], [2.19, 7.315, 3.628], [5.509, 3.752, 0.02], [4.647, 1.138, 9.489], [7.623, 7.56, 7.028], [0.304, 7.906, 5.418], [7.559, 1.924, 9.376], [6.655, 3.954, 3.357], [5.066, 5.349, 1.837], [6.218, 4.591, 5.965], [8.241, 4.585, 7.879], [8.399, 8.334, 4.755], [4.595, 7.596, 7.784], [9.717, 3.998, 0.224], [2.641, 3.219, 0.051], [4.002, 7.772, 5.098], [7.951, 0.39, 6.317], [8.81, 5.41, 5.15], [1.096, 9.334, 7.507], [7.888, 2.572, 5.311]]}}, "run_times": ["melt and quench on the learned potential PET-MAD-S 1.6 (with VASP's single points, to correct its pressure), 6 runs (100 atoms): 5,268 to 6,726 s each on 4 vCPUs (AMD EPYC).", "r²SCAN+rVV10 relaxation in VASP, 6 runs (100 atoms): 219 to 468 s each on 16 vCPUs (AMD EPYC, Intel Xeon).", "r²SCAN response to a field in VASP, 4 runs (100 atoms): 762 to 1,388 s each on 16 vCPUs (AMD EPYC, Intel Xeon).", "r²SCAN+rVV10 force constants in VASP, 4 runs (100 atoms): 402 to 619 s each on 16 vCPUs (AMD EPYC, Intel Xeon).", "r²SCAN+rVV10 elastic constants in VASP, 6 runs (100 atoms): 401 to 1,334 s each on 16 vCPUs (AMD EPYC, Intel Xeon).", "HSE06 levels in VASP, 4 runs (100 atoms): 90 to 177 s each on 16 vCPUs (AMD EPYC, Intel Xeon).", "r²SCAN optical spectrum in VASP, 4 runs (100 atoms): 295 to 545 s each on 16 vCPUs (AMD EPYC, Intel Xeon)."]}